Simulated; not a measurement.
{"formula": "C13H12N2O2", "space_group": "P2_1", "property": "orbital make-up of the electronic states", "method": {"name": "r²SCAN+rVV10, with Löwdin's projections of the states", "program": "our DFT code", "known_error": "In our tests on 61 crystals, our DFT code and VASP agreed within 0.05 eV on a centre and 1 point on a share nine times in ten, but another choice of orbitals often changes a share by 10 to 60% of itself, and typically moves a centre by 0.1 eV, or by 0.3 for an early metal's d and 0.7 for a metal's p."}, "notes": ["Our DFT code projects the states on free atoms' orbitals, made orthogonal by Löwdin's method, and our own script averages over energy, so counts and shares are approximate.", "A shell's centre is the mean energy of the middle 80% of its filled states, over all its element's atoms, and its marks are the means around their 10% and 90% points. Its count includes its share of the bonds, so a formally empty shell has one too.", "What a shell has below the lowest energy that is counted, as in the 2s bands of N, O and F, is left out, so its count can be short.", "Energies are from the valence-band top, and states are counted down to −12 eV. A shell may have gaps between its marks, so its centre is a mean and needn't be a level. Weight in a distant band can pull a mark far out, and the centre too.", "The shares of the highest filled and the lowest empty state are means over any states that are degenerate with them. Those within 0.3 eV can differ, since a flatter band nearby can outweigh that state.", "The rest of the states lies in shells that aren't named, such as most elements' outer s, or in no orbital, as between the atoms."], "caution": "The crystal's structure or ground state is in some doubt; see the notes after the results.", "values": {"filled_shells": {"C 2p": {"electrons_per_atom": 2.8, "centre_eV": -5.03, "lower_mark_eV": -9.4, "upper_mark_eV": -1.4}, "H 1s": {"electrons_per_atom": 0.7, "centre_eV": -6.08, "lower_mark_eV": -9.9, "upper_mark_eV": -3.4}, "O 2p": {"electrons_per_atom": 4.4, "centre_eV": -4.29, "lower_mark_eV": -9.0, "upper_mark_eV": -2.1}, "N 2p": {"electrons_per_atom": 2.8, "centre_eV": -6.57, "lower_mark_eV": -9.8, "upper_mark_eV": -0.7}}, "shares_within_0.3_eV_of_the_valence_band_top_percent": {"C 2p": 56, "N 2p": 38, "H 1s": 2, "O 2p": 2, "the rest": 2}, "shares_within_0.3_eV_of_the_conduction_band_bottom_percent": {"O 2p": 41, "C 2p": 28, "N 2p": 28, "the rest": 3}, "shares_of_the_highest_filled_state_percent": {"C 2p": 57, "N 2p": 37, "H 1s": 2, "O 2p": 2, "the rest": 2}, "shares_of_the_lowest_empty_state_percent": {"O 2p": 42, "N 2p": 28, "C 2p": 27, "the rest": 4}}, "structure": {"cell": {"a": 5.374, "b": 18.421, "c": 5.356, "beta": 98.64}, "sites": [["C", "2a", 0.0476, 0, 0.4061], ["C", "2a", 0.0664, 0.2916, 0.0968], ["C", "2a", 0.0911, 0.0552, 0.2399], ["C", "2a", 0.0932, 0.226, 0.2343], ["C", "2a", 0.0658, 0.7133, 0.5855], ["C", "2a", 0.0669, 0.5608, -0.0094], ["C", "2a", 0.1139, 0.8422, 0.8639], ["C", "2a", 0.1501, 0.4515, 0.656], ["C", "2a", 0.2434, 0.7657, 0.5513], ["C", "2a", 0.2738, 0.8302, 0.6866], ["C", "2a", 0.3068, 0.1078, 0.3127], ["C", "2a", 0.2653, 0.5125, 0.0533], ["C", "2a", 0.3079, 0.4578, 0.8859], ["H", "2a", 0.0381, 0.6044, 0.1188], ["H", "2a", 0.0563, 0.6639, 0.4763], ["H", "2a", 0.1278, 0.892, 0.9731], ["H", "2a", 0.1668, 0.9956, 0.5883], ["H", "2a", 0.1889, 0.3015, -0.0429], ["H", "2a", 0.1816, 0.4087, 0.5255], ["H", "2a", 0.3371, 0.1145, 0.5189], ["H", "2a", 0.3788, 0.1895, 0.0549], ["H", "2a", 0.416, 0.8687, 0.6516], ["H", "2a", 0.3859, 0.5179, 0.2339], ["H", "2a", 0.4809, 0.0846, 0.2645], ["H", "2a", 0.462, 0.4199, 0.9317], ["O", "2a", 0.3853, 0.6957, 0.2412], ["O", "2a", 0.4373, 0.2997, 0.6668], ["N", "2a", 0.2751, 0.1778, 0.1926], ["N", "2a", 0.4081, 0.7527, 0.3641]], "relaxed_in": "r²SCAN+rVV10", "starting_structure": "a measured one from the Crystallography Open Database"}, "ground_state": {"method": "r²SCAN+rVV10", "program": "our DFT code", "energy_above_hull_meV_per_atom": 291, "magnetic_order": "none"}, "notes_on_the_results": {"notes": ["The remaining notes are on the crystal's structure and ground state.", "Its volume ends 8% smaller than in the measured structure from which it began. The calculation leaves out thermal and zero-point expansion.", "In our tests on crystals of molecules, so narrow a gap in r²SCAN+rVV10 was typically 25 to 40% narrower than HSE06's, which may itself be too narrow."]}, "run_times": {"this_property": ["Our DFT code, r²SCAN+rVV10 single point with density of states (58 atoms, 75 k-points, 363-point k-mesh for the density of states): 4.8 min on 16 vCPUs (Intel Xeon)."]}}